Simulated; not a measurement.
{"formula": "BaCa2LaIr", "space_group": "P4/mmm", "property": "plasma frequency and Fermi velocity", "method": {"name": "r²SCAN", "program": "The DFT code and BoltzTraP2 26.3.1", "known_error": "In our tests on 28 metals, its plasma frequencies missed the measured ones by 13% in the median and were mostly too high, most of all in the magnets Fe and FeSn, at 1.7 and 2.6 times the measured."}, "notes": ["BoltzTraP2 interpolated the bands from 273 irreducible k-points. The sums over the Fermi surface are at 300 K, without spin–orbit coupling. The plasma frequency is Drude's, unscreened. All electrons are taken to have one mean free path λ, which isn't calculated. Correlations that make electrons heavier are left out."], "structure": {"cell": {"a": 5.836, "c": 5.528}, "sites": [["Ba", "1a", 0, 0, 0], ["Ca", "2e", 0, 0.5, 0.5], ["La", "1c", 0.5, 0.5, 0], ["Ir", "1d", 0.5, 0.5, 0.5]], "relaxed_in": "r²SCAN", "starting_structure": "a calculated one from the Alexandria database"}, "values": {"plasma_frequency_eV": 2.75, "rms_fermi_velocity_1e5_m_per_s": 3.65, "resistivity_times_mean_free_path_1e-16_ohm_m2": 24.8, "lowest_plasma_frequency_eV": 2.73, "highest_plasma_frequency_eV": 2.76, "resistivity_times_mean_free_path_along_best_axis_1e-16_ohm_m2": 24.6, "resistivity_times_mean_free_path_along_worst_axis_1e-16_ohm_m2": 25.3}, "ground_state": {"method": "r²SCAN", "program": "dft", "energy_above_hull_meV_per_atom": 34, "magnetic_order": "none"}, "notes_on_the_results": {"notes": ["The plasma frequency is 2.76 eV in the ab plane and 2.73 along c, with a root mean square of 2.75. On their own k-mesh, these sums have 0.82 states per eV and atom at the Fermi level.", "The resistivity times λ is 24.6 × 10⁻¹⁶ Ω m² in the ab plane and 25.3 along c, with a harmonic mean of 24.8."]}, "run_times": {"this_property": ["r²SCAN single point with band energies, 2 runs (5 atoms, 250 k-points): 10 s (bands at 115 k-points) and 13 s (bands at 54 k-points) on 4 vCPUs (AMD EPYC).", "r²SCAN single point with band energies, 3 runs (5 atoms, 250 k-points): from 6 s (bands at 320 k-points) to 11 s (bands at 273 k-points) on 16 vCPUs (AMD EPYC), summing to 28 s.", "BoltzTraP2, band interpolation and Boltzmann transport, 3 runs (5 atoms, 4 bands): from 2 s (54 irreducible k-points) to 3 s (273 irreducible k-points) on 4 vCPUs (AMD EPYC), summing to 7 s.", "Together these used 9.5 vCPU-minutes."]}}